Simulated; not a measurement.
{"formula": "ZnS", "space_group": "F-43m", "property": "sound speeds, the Debye temperature, and rough estimates of the thermal conductivity", "method": {"name": "Christoffel's equation for sound, starting from the crystal as relaxed in optB88-vdW", "program": "VASP 6.6.1", "run_in": "optB88-vdW", "by_quantity": ["Debye temperature, longitudinal speed of sound, transverse speed of sound: optB88-vdW, from the elastic constants"], "in_general": "The elastic constants, from strained cells in the ground state's own method, give the speeds and the Debye temperature. Cahill's model gives the conductivity of a glass, and Slack's formula a rough one for the crystal, with no scattering calculated and the anharmonicity guessed from Poisson's ratio. In our test on 51 measured crystals, with r²SCAN's elastic constants, Slack's was typically off by a factor of 2.6, either way. The ground state's own program gives the stresses. Our own scripts fit the elastic constants to them, and apply the published formulas."}, "structure": {"cell": {"a": 5.433}, "sites": [["Zn", "4a", 0, 0, 0], ["S", "4c", 0.25, 0.25, 0.25]], "relaxed_in": "optB88-vdW", "starting_structure": "a measured one from the Crystallography Open Database"}, "values": {"longitudinal_sound_speed_of_a_polycrystal_in_km/s": 5.34, "shear_sound_speed_of_a_polycrystal_in_km/s": 2.84, "Debye_mean_of_the_sound_speeds_in_km/s": 3.13, "highest_sound_speed_in_any_direction_in_km/s": 5.73, "lowest_sound_speed_in_any_direction_in_km/s": 2.21, "acoustic_impedance_of_a_polycrystal_in_MRayl": 21.5, "Debye_temperature_from_the_elastic_constants_in_K": 343, "least_lattice_thermal_conductivity_at_300_K_by_Cahill's_model_in_W/(m_K)": 0.76, "lattice_thermal_conductivity_at_300_K_by_Slack's_formula_in_W/(m_K)": 10.9}, "notes_on_the_results": {"notes": ["Sound, from the elastic constants by VASP's optB88-vdW: in a polycrystal 5.34 km/s lengthwise and 2.84 in shear, from a bulk modulus of 71.6 GPa, a shear modulus of 32.5 GPa and a density of 4.04 g/cm³. Its acoustic impedance is 21.5 MRayl.", "The three waves' speeds in km/s are 4.92, 3.36 and 3.36 along a. Over all directions they range from 2.21 to 5.73.", "Debye temperature: 343 K, from a mean speed of 3.13 km/s, which is over the single crystal's directions and weights the slowest waves most.", "Cahill's model gives 0.76 W/(m K) at 300 K for the conductivity that its lattice would have as a glass, which is roughly the least that it could have.", "Slack's formula gives 11 W/(m K) at 300 K, for 2 atoms in the primitive cell and a Grüneisen parameter of 1.79, which is only guessed from Poisson's ratio, 0.30. No scattering of phonons was calculated."]}, "run_times": {"this_calculation": ["The learned potential PET-OMat, finite-difference Hessian to precondition DFT's relaxation, 2 runs (2 atoms): 7 to 8 s each on 4 vCPUs (Intel Xeon).", "VASP, optB88-vdW relaxation in a fixed cell for the elastic constants, 2 runs (2 atoms, 432 k-points, 2 steps): 26 to 44 s each on 16 vCPUs (AMD EPYC).", "Together these used 20 vCPU-minutes."]}}